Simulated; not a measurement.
{"formula": "La2CoPdN", "space_group": "P4/mmm", "property": "altermagnetism and spin splitting", "method": {"name": "r²SCAN", "program": "dft", "known_error": "Its classing of a given order agreed with a second analysis for all 137 antiferromagnets in our tests, so it is as sure as the calculated order and structure."}, "notes": ["The remaining notes are on the crystal's structure and ground state.", "r²SCAN can give a metal moments that are too large, or that the real one lacks, and can choose the wrong order.", "r²SCAN puts the magnetic metals Cr, Fe and Co too low in energy beside many of their compounds, so this crystal's energy above the hull may be too high."], "structure": {"cell": {"a": 5.211, "c": 3.652}, "sites": [["La", "2e", 0, 0.5, 0.5], ["Co", "1a", 0, 0, 0], ["Pd", "1c", 0.5, 0.5, 0], ["N", "1b", 0, 0, 0.5]], "relaxed_in": "r²SCAN", "starting_structure": "a calculated one from the Alexandria database"}, "values": {"is_altermagnet": false, "largest_spin_moment_within_a_sphere_μB": 1.4}, "ground_state": {"method": "r²SCAN", "program": "dft", "energy_above_hull_meV_per_atom": 106, "magnetic_order": "antiferromagnetic"}, "notes_on_the_results": {"notes": ["In the calculated order, spins are parallel out to 3.65 Å, and opposed in half of the Co–Co pairs at 5.21 Å and in half at 6.36 Å. The real crystal's pattern can be another.", "It isn't an altermagnet, since a translation takes one spin's atoms to the other's, which makes the two spins' bands the same at every k-point. None of the orders that were searched is one."]}}